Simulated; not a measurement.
{"material": "amorphous Sn₃₉In₃₈Hf₂₃ oxide", "family": "amorphous oxide semiconductors", "design": {"base": "In", "second": "Sn", "second_percent": 39, "third": "Hf", "third_percent": 23, "fourth": null, "fourth_percent": 0}, "nominal_atomic_percent": {"Hf": 8.19, "In": 13.52, "O": 64.41, "Sn": 13.88}, "method": "One cell of this glass, which learned potentials quenched from the melt and DFT then relaxed. One cell's values scatter about the glass's. Springs kept the hot anions from pairing. So fast a quench leaves more disorder than a real glass has, and the composition may really crystallise or unmix. VASP then calculated the cells in r²SCAN+rVV10 at one k-point, without spin. A cell counts as relaxed if no force is over 0.15 eV/Å. A learned potential proposes how the ions follow a strain or a field, and directions in which it slides are pinned. That can leave one cell's modulus a fifth too high. The moduli are Voigt's averages, an upper bound. Neighbours are counted within 1.32 times the cation's usual distance to its three nearest anions, and their means are over the cations. The mean bond length averages each kind of bond's median. The formation energy is from the elements' crystals and molecules, whose runs had their own cutoff and k-meshes, with no correction. The electrons' responses are plain r²SCAN's. ε∞ is from our DFT code, by perturbation theory on a 3×3×3 mesh, with the cells as VASP had relaxed them. The ions' part of κ is VASP's, with Born charges from a finite field at one k-point. The spectrum is VASP's, of independent electrons on a 3×3×3 mesh, with the empty bands raised by HSE06's shift. Tauc's line is fitted where α is 30,000 to 200,000 per cm, and no gap is given where it ends well below the cells' lowest transitions. The index is at 633 nm, from our DFT code's ε∞, with that spectrum's dispersion.", "check_against_measurements": {"summary": "Against measurements on dense films and bulk glasses of oxides and oxynitrides, this method's mean error, and its root-mean-square error in a change, were: density 1% low and 5% (45 cases); Young's modulus 18% low and 21% (29 cases); index 1% high and 3% (34 cases); dielectric constant κ 3% low and 37% (76 cases); Tauc gap 13% low and 23% (31 cases, and 1 with no value). Over amorphous materials of all sorts, they were 1% high and 2% for 50 bond lengths, and 1% high and 13% for 53 coordination numbers. No formation energy or thermal conductivity was compared. Those cases had ε∞ from VASP's finite field at one k-point, so the index and κ with our DFT code's ε∞ haven't been compared with measurements.", "properties": {"density": {"bar": "met", "least_change_taken_as_resolved": "12%"}, "Young's modulus": {"bar": "missed, with an error in a change of 21% (23% among films), against a bar of 11% and 64% for predicting no change", "least_change_taken_as_resolved": "26%"}, "refractive index": {"bar": "missed, with an error in a change of 4.1% among films, against a bar of 3.5% and 19% for predicting no change", "least_change_taken_as_resolved": "7%"}, "dielectric constant κ": {"bar": "missed, with an error in a change of 37% (45% among films), against a bar of 15% and 90% for predicting no change", "least_change_taken_as_resolved": "57%"}, "mean bond length": {"bar": "missed, with an error in a change of 2.7% among films, against a bar of 2% and 22% for predicting no change", "least_change_taken_as_resolved": "4%"}, "mean coordination number": {"bar": "missed, with an error in a change of 13% (15% among films), against a bar of 10% and 69% for predicting no change", "least_change_taken_as_resolved": "17%"}}}, "atoms_in_the_cell": {"Hf": 8, "In": 14, "O": 65, "Sn": 14}, "density_g_per_cm3": 7.256, "youngs_modulus_gpa": 117.0, "mean_coordination": 5.778, "mean_bond_length_angstrom": 2.094, "formation_energy_ev_per_atom": -2.212, "static_dielectric_constant": 15.64, "refractive_index": 2.117, "bulk_modulus_gpa": 113.347, "shear_modulus_gpa": 44.053, "electronic_dielectric_constant": 4.299, "hse06_gap_between_levels_at_gamma_ev": 2.825, "failures": [], "structure_from_the_learned_potential": {"cubic_cell_side_angstrom": 10.956, "positions_angstrom": {"Hf": [[5.062, 8.879, 2.057], [10.3, 7.15, 6.276], [9.577, 1.82, 5.113], [5.04, 5.711, 10.812], [6.649, 0.937, 6.379], [3.379, 1.027, 4.048], [9.142, 2.097, 10.927], [4.572, 0.949, 1.103]], "In": [[1.47, 0.999, 10.401], [4.426, 9.453, 6.479], [9.732, 7.777, 2.707], [2.573, 7.193, 3.878], [4.186, 4.279, 3.047], [4.353, 2.38, 9.063], [1.325, 6.536, 10.064], [1.37, 9.192, 8.402], [9.167, 5.565, 0.299], [0.997, 9.889, 4.822], [7.47, 3.144, 2.622], [7.674, 10.897, 2.773], [7.194, 7.144, 8.55], [7.707, 4.43, 5.715]], "O": [[10.524, 0.811, 6.785], [0.785, 8.361, 2.989], [4.49, 10.706, 2.863], [10.121, 7.478, 0.377], [10.306, 9.518, 9.089], [7.809, 0.878, 4.621], [1.112, 3.163, 8.639], [5.841, 3.773, 4.649], [5.416, 1.137, 10.251], [1.785, 10.926, 2.952], [1.692, 8.5, 10.416], [2.991, 3.225, 4.706], [9.104, 1.308, 1.919], [0.325, 3.274, 6.169], [0.331, 6.381, 8.174], [5.27, 7.139, 9.362], [3.278, 2.463, 7.364], [9.284, 8.027, 4.717], [6.93, 5.229, 7.493], [6.417, 1.461, 2.019], [5.695, 10.028, 0.606], [5.719, 7.138, 1.195], [9.6, 5.234, 6.48], [6.491, 8.421, 3.436], [5.404, 4.022, 9.793], [0.949, 6.128, 4.986], [9.343, 4.221, 9.359], [7.322, 5.696, 10.189], [8.269, 2.388, 6.594], [6.073, 4.589, 2.011], [1.839, 4.719, 2.764], [8.463, 6.228, 2.244], [1.889, 0.252, 8.504], [3.029, 2.416, 10.76], [3.748, 5.213, 6.546], [4.853, 1.256, 5.368], [5.219, 10.77, 7.957], [3.193, 5.796, 9.537], [7.192, 6.245, 4.781], [8.396, 0.094, 10.471], [8.498, 7.809, 7.072], [3.202, 8.15, 1.959], [5.879, 2.669, 7.472], [0.568, 2.266, 0.967], [7.57, 8.759, 9.828], [0.501, 5.009, 0.152], [10.244, 0.01, 4.103], [0.469, 8.806, 6.523], [3.647, 2.267, 2.424], [7.719, 2.186, 9.575], [5.639, 7.674, 6.802], [0.091, 10.448, 0.838], [8.761, 3.496, 4.169], [3.034, 9.046, 4.868], [8.677, 3.71, 1.003], [2.908, 10.783, 0.499], [10.505, 1.425, 9.609], [3.602, 4.893, 1.007], [0.24, 2.445, 3.806], [2.024, 0.668, 5.563], [4.442, 6.276, 3.642], [7.7, 10.845, 7.836], [8.612, 9.329, 1.84], [3.078, 8.294, 7.671], [6.353, 9.932, 5.6]], "Sn": [[9.295, 9.265, 10.879], [4.088, 6.597, 7.855], [1.123, 4.132, 4.512], [7.25, 3.954, 8.948], [10.73, 4.415, 7.942], [1.752, 9.358, 1.354], [4.517, 3.415, 6.106], [0.056, 0.934, 2.453], [6.531, 6.352, 2.903], [1.43, 1.741, 7.181], [1.924, 3.823, 0.903], [6.478, 10.499, 9.599], [9.503, 0.256, 8.396], [7.234, 8.141, 5.466]]}}, "structure_relaxed_by_dft": {"cubic_cell_side_angstrom": 10.95, "positions_angstrom": {"Hf": [[5.052, 8.872, 2.052], [10.306, 7.139, 6.265], [9.581, 1.826, 5.111], [5.048, 5.713, 10.807], [6.643, 0.943, 6.378], [3.37, 1.02, 4.038], [9.128, 2.076, 10.933], [4.574, 0.957, 1.094]], "In": [[1.472, 0.996, 10.392], [4.421, 9.461, 6.464], [9.731, 7.77, 2.709], [2.569, 7.194, 3.88], [4.188, 4.28, 3.035], [4.342, 2.393, 9.054], [1.345, 6.52, 10.056], [1.375, 9.176, 8.405], [9.173, 5.55, 0.314], [0.985, 9.885, 4.826], [7.46, 3.141, 2.635], [7.656, 10.872, 2.795], [7.214, 7.136, 8.556], [7.698, 4.435, 5.722]], "O": [[10.518, 0.814, 6.776], [0.785, 8.361, 2.998], [4.483, 10.697, 2.852], [10.123, 7.47, 0.386], [10.302, 9.513, 9.084], [7.8, 0.903, 4.622], [1.119, 3.165, 8.645], [5.847, 3.751, 4.636], [5.404, 1.131, 10.231], [1.782, 10.927, 2.947], [1.696, 8.488, 10.419], [2.983, 3.233, 4.693], [9.087, 1.288, 1.93], [0.32, 3.272, 6.166], [0.336, 6.377, 8.165], [5.285, 7.138, 9.353], [3.267, 2.474, 7.352], [9.281, 8.028, 4.717], [6.91, 5.234, 7.502], [6.41, 1.451, 2.012], [5.68, 10.023, 0.594], [5.718, 7.139, 1.192], [9.584, 5.238, 6.491], [6.493, 8.439, 3.432], [5.408, 4.011, 9.809], [0.93, 6.13, 4.983], [9.338, 4.219, 9.355], [7.32, 5.688, 10.204], [8.272, 2.398, 6.604], [6.068, 4.594, 1.995], [1.815, 4.726, 2.754], [8.463, 6.22, 2.248], [1.881, 0.248, 8.494], [3.035, 2.407, 10.763], [3.751, 5.214, 6.526], [4.838, 1.248, 5.369], [5.23, 10.763, 7.936], [3.215, 5.789, 9.52], [7.178, 6.246, 4.78], [8.385, 0.091, 10.48], [8.501, 7.804, 7.069], [3.194, 8.139, 1.961], [5.873, 2.677, 7.461], [0.56, 2.261, 0.965], [7.571, 8.753, 9.829], [0.501, 5.002, 0.155], [10.232, 0.016, 4.112], [0.469, 8.799, 6.528], [3.632, 2.269, 2.415], [7.714, 2.18, 9.569], [5.633, 7.68, 6.776], [0.088, 10.435, 0.834], [8.774, 3.512, 4.171], [3.034, 9.052, 4.86], [8.67, 3.694, 1.012], [2.907, 10.779, 0.502], [10.499, 1.422, 9.604], [3.595, 4.898, 1.003], [0.238, 2.444, 3.799], [2.022, 0.668, 5.56], [4.437, 6.274, 3.642], [7.697, 10.846, 7.835], [8.614, 9.323, 1.846], [3.083, 8.291, 7.664], [6.366, 9.942, 5.587]], "Sn": [[9.296, 9.258, 10.879], [4.109, 6.599, 7.836], [1.114, 4.13, 4.502], [7.247, 3.952, 8.953], [10.723, 4.409, 7.942], [1.751, 9.351, 1.353], [4.51, 3.414, 6.092], [0.047, 0.927, 2.45], [6.535, 6.356, 2.898], [1.428, 1.74, 7.179], [1.922, 3.811, 0.904], [6.478, 10.492, 9.595], [9.502, 0.254, 8.387], [7.237, 8.144, 5.465]]}}, "run_times": ["r²SCAN response to a field in our DFT code, 4 runs (101 to 104 atoms): 34 to 42 s each on one H100."]}